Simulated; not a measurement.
{"formula": "WMoSe4", "space_group": "Cmm2", "property": "point defect", "of": {"defect": "Nb on W's site"}, "method": {"name": "DD-RSH-CAM supercell at one k-point, with the atoms held where r²SCAN+rVV10 left them after a search in PBEsol, and corrected for its size", "program": "VASP 6.6.1, with our DFT code for the band gap and the permittivities, and pydefect 0.10.1 for the correction", "known_error": "Four deep acceptors' levels were 0.4 to 1.2 eV deeper than measured."}, "notes": ["Charges from +1 to −1 were calculated, in a supercell of 48 atoms whose images lie 10.1 Å apart. There, at one mean-value k-point, away from Γ, VASP relaxed eight defect structures with PBEsol, and then, with r²SCAN+rVV10, the best at each charge that the defect held. A relaxation stops, often at its first step in the second functional, once it is predicted to gain under 4 meV more in the first or 8 meV in the second, and that gain is counted. One that runs out of steps may have up to 50 meV left. The size correction (after Kumagai and Oba) uses a static permittivity of 6.2 to 15.4 by axis.", "Where Nb has a partly filled d or f shell, its levels are less sure, since its structures and spins are r²SCAN's, and a hybrid too can misplace such a shell.", "Only the nearest neighbours are listed, so longer bonds may be left out."], "caution": "Some of these results are doubtful; see the notes after them.", "structure": {"cell": {"a": 3.311, "b": 13.329, "c": 5.713}, "sites": [["W", "2a", 0, 0, 0], ["Mo", "2b", 0, 0.5, 0.4978], ["Se", "4e", 0, 0.1247, 0.3323], ["Se", "4e", 0, 0.3756, 0.8327]], "relaxed_in": "r²SCAN+rVV10", "starting_structure": "a calculated one from the Open Quantum Materials Database"}, "values": {"host_band_gap_eV": 1.49, "stable_charges": [0, -1], "transition_levels": [{"charges": "0/-1", "above_valence_band_eV": null, "below_conduction_band_eV": null}]}, "ground_state": {"method": "r²SCAN+rVV10", "program": "our DFT code", "energy_above_hull_meV_per_atom": 6, "magnetic_order": "none"}, "notes_on_the_results": {"notes": ["VASP then ran DD-RSH-CAM on two of the defect's structures and on the perfect cell, with the atoms held. Those are the states that were stable in r²SCAN or might become so, and the hybrid hasn't tested any other charge. The valence-band top is the perfect cell's highest level, moved by r²SCAN's step from its k-point to the true top, and the gap of 1.5 eV is DD-RSH-CAM's by our DFT code. These values leave out spin–orbit coupling, which narrows the ground state's gap by 0.04 eV. DD-RSH-CAM's share of exact exchange falls from 100% at short range to 8% at long range, which is the inverse of the crystal's electronic permittivity, and is half way between at 0.4 Å. Where a band edge is made of d levels whose shell isn't full, DD-RSH-CAM's gap can be far too wide: by 1 to 3 eV in the monoxides from MnO to NiO (Liu et al., 2020, J. Phys.: Condens. Matter 32, 015502). In our tests it is 0.7 eV too wide in TiO₂, whose shell is empty, and in LiCoO₂, whose cobalt has no moment, it is 6.5 eV where HSE06 gives 4.2.", "A carrier is widely spread in the hybrid. In so small a cell its exchange with itself and the size correction then make its level too deep, so that isn't settled. In our tests such acceptors came out 0.15 to 0.35 eV deeper than measured.", "As the Fermi level rises through the gap, the defect's charge goes from 0 to −1. (0/−1) isn't settled, and came out 0.26 eV above the valence-band top and 1.23 eV below the conduction-band bottom. No positive state was found to be stable in the gap.", "Counting from the valence-band top, the study from r²SCAN+rVV10's energies, in HSE06's gap of 1.5 eV, has (0/−1) shallow, about 0.1 eV from the valence-band top by a hydrogen-like model.", "At a charge of 0, with one unpaired electron and 53% of the atoms' spin on four Mo and one Nb, it has 6 Se at 2.58 Å, where W had 6 Se at 2.53 Å. At a charge of −1, it has 6 Se at 2.58 Å, where W had 6 Se at 2.53 Å.", "At a charge of 0 a carrier has a wide orbital, which in so small a cell gains up to 0.16 eV too much by exchange with itself, so it may be bound that much less.", "The remaining notes are on the crystal's structure and ground state.", "Another structure of this formula, one from the Materials Project in space group P-6m2, lies 5 meV per atom below the crystal.", "At its size, the gap in r²SCAN+rVV10 is typically 20 to 40% too narrow, by our tests, and can be under half the real one."]}, "run_times": {"this_property": ["Our DFT code, r²SCAN DFPT permittivity and Born charges with their ground state (6 atoms, 144 k-points, further k-points of its own for the field's response): 24 s on 16 vCPUs (AMD EPYC).", "Our DFT code, RPA@r²SCAN dielectric matrix at one q-point with its ground state (6 atoms, 6 k-points, 1,132 empty bands, 150 eV screening cutoff): 29 s on 16 vCPUs (AMD EPYC).", "Our DFT code, DD-RSH-CAM single point (6 atoms, 144 k-points): 51 s on 16 vCPUs (AMD EPYC).", "Our DFT code, DD-RSH-CAM's screened stand-in single point with band energies (6 atoms, 144 k-points, bands at 4 k-points): 97 s on 16 vCPUs (AMD EPYC).", "Our DFT code, r²SCAN single point, 2 runs (6 atoms): 8 s (80 k-points) and 12 s (360 k-points) on 4 vCPUs (AMD EPYC).", "Our DFT code, r²SCAN single point with band energies, 4 runs (6 atoms): from 9 s (80 k-points, bands at 10 k-points) to 15 s (80 k-points, bands at 100 k-points) on 4 vCPUs (AMD EPYC), summing to 47 s.", "Our DFT code, HSE06 single point with band energies (6 atoms, 144 k-points, bands at 4 k-points): 81 s on 16 vCPUs (AMD EPYC).", "Our DFT code, r²SCAN DFPT Γ-point phonons, permittivity and Born charges with their ground state (6 atoms, 144 k-points, further k-points of its own for the field's response): 37 s on 16 vCPUs (AMD EPYC).", "pydefect, finite-size charge corrections, 8 runs: 2 to 3 s each on 4 vCPUs, summing to 17 s.", "Its runs, timed or not, include those on the perfect crystal, and the semilocal search for the defect's structures."]}}